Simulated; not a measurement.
{"material": "amorphous Ni₄₄Pt₃₁P₂₅", "nominal_atomic_percent": {"Ni": 44.0, "P": 25.0, "Pt": 31.0}, "how_its_cells_were_made": "The learned potential PET-MAD-S 1.6 cooled 6 melts of about 100 atoms (starting temperature 1600 to 1800 K) at 17 to 19 K/ps, with its pressure corrected to DFT's, to 45% of their starting temperature, and then to 300 K in a few ps. VASP, in r²SCAN at one k-point, without spin, then relaxed each glass's atoms and volume at 0 K. So fast a quench leaves more disorder than a real glass has, and the composition may really crystallise or unmix.", "cell": "Number 4 of 6. One cell's values scatter about the glass's.", "atoms_in_the_cell": {"Ni": 45, "P": 26, "Pt": 32}, "structure": {"method": "A learned potential's quench, relaxed in r²SCAN by VASP.", "cubic_cell_side_angstrom": 10.983, "positions_angstrom": {"Ni": [[1.49, 1.35, 5.7], [6.34, 0.73, 7.63], [1.43, 5.53, 6.23], [1.98, 2.69, 2.0], [5.24, 1.92, 4.17], [9.05, 5.02, 9.98], [1.93, 8.67, 10.82], [2.05, 3.58, 4.67], [6.31, 4.99, 6.49], [7.19, 6.47, 0.18], [1.45, 9.98, 6.89], [1.18, 1.15, 10.34], [3.44, 10.83, 10.76], [3.2, 1.85, 9.07], [3.5, 0.42, 7.14], [1.87, 3.22, 7.29], [2.78, 6.17, 4.29], [5.93, 10.82, 10.88], [8.52, 3.61, 6.18], [7.41, 6.78, 8.74], [6.02, 4.64, 8.96], [9.34, 2.35, 10.8], [3.62, 0.0, 4.67], [4.77, 6.06, 0.87], [4.45, 4.17, 4.96], [8.49, 6.46, 6.49], [4.58, 8.56, 4.15], [7.45, 9.49, 4.8], [10.89, 2.93, 3.37], [10.22, 5.1, 4.93], [10.04, 1.35, 5.18], [10.78, 1.11, 1.44], [5.14, 6.15, 3.41], [10.46, 9.06, 10.48], [8.1, 0.13, 9.48], [8.25, 0.46, 1.35], [9.02, 8.64, 8.44], [10.66, 10.73, 8.63], [0.3, 6.8, 9.45], [5.66, 2.03, 9.72], [3.31, 9.74, 2.09], [0.68, 5.47, 3.06], [6.56, 7.27, 5.24], [5.34, 7.21, 7.57], [0.48, 9.06, 1.95]], "P": [[6.63, 3.4, 5.05], [9.11, 7.2, 10.15], [9.33, 1.48, 3.09], [3.53, 2.12, 5.54], [5.38, 6.61, 9.73], [0.46, 10.54, 4.99], [10.97, 3.33, 1.04], [1.59, 5.19, 8.47], [2.78, 4.59, 2.87], [3.09, 2.05, 0.24], [1.46, 1.0, 8.03], [1.57, 10.57, 0.92], [8.6, 0.75, 7.42], [8.03, 4.85, 7.97], [9.31, 8.39, 2.02], [0.1, 3.28, 5.61], [5.76, 10.78, 4.41], [0.66, 6.93, 4.74], [9.89, 0.22, 10.65], [6.7, 5.33, 1.98], [4.75, 0.12, 8.97], [4.63, 6.36, 5.57], [0.98, 8.82, 8.78], [4.51, 7.86, 2.17], [6.48, 1.63, 0.84], [7.44, 8.39, 6.89]], "Pt": [[6.05, 9.91, 2.32], [7.86, 2.68, 8.7], [5.21, 9.66, 6.35], [0.4, 3.64, 9.76], [9.58, 10.2, 3.44], [3.0, 6.51, 9.79], [1.65, 0.47, 3.14], [4.42, 1.12, 1.89], [10.41, 2.21, 7.65], [4.82, 8.52, 0.02], [10.93, 7.66, 6.96], [2.34, 7.26, 1.94], [7.76, 5.19, 4.1], [7.49, 1.23, 5.37], [10.65, 6.78, 1.01], [9.47, 7.59, 4.42], [1.77, 4.94, 0.73], [9.32, 4.59, 1.9], [7.91, 9.02, 0.25], [4.82, 2.76, 7.35], [3.37, 9.14, 8.66], [4.8, 3.81, 2.25], [7.02, 3.79, 0.23], [6.37, 9.29, 8.8], [7.41, 2.63, 2.81], [4.05, 3.95, 10.48], [3.73, 5.18, 7.45], [1.85, 8.88, 4.21], [10.32, 5.05, 7.6], [3.02, 7.78, 6.37], [7.28, 7.57, 2.72], [9.52, 9.92, 6.29]]}}, "density": {"method": "The volume that VASP's r²SCAN gave after the learned potential's quench.", "known_error": "Against 31 measured amorphous metals it was 3% high on average, and its root-mean-square error in a change was 9%.", "g_per_cm3": 12.1}, "resistivity": {"method": "Calculated by the Kubo–Greenwood formula, in r²SCAN without spin, by our plane-wave PAW DFT code, at 500 eV on a shifted 3×3×3 mesh. The formula's delta function is broadened to a half-width of 0.1 eV at 1/e of its height. The conductivity is averaged over the axes. The structure is VASP's relaxed one, with no thermal motion, so the temperature enters only by the Fermi function. Spin–orbit coupling, localisation beyond the cell, and a real sample's impurities, voids and surfaces are left out.", "known_error": "It narrowly missed our bar on 93 measured amorphous metals with under 40% of Mn, Fe and Co. It was about 10% low on average, and the root-mean-square error of the logarithm was 26% (32% among films), against 53% for one constant. By a split made afterwards, the 71 that are based on transition metals give 21% against 28%, with 83% of clearly different pairs in the right order, where our bar is 85%. All ten that measure over 300 µΩ cm came out at 0.4 to 0.7 of that. Only one of the 93 held nitrogen, and none was a boride or phosphide of an early transition metal.", "at_300_k_microohm_cm": 142.0, "at_other_broadenings_microohm_cm": {"0.05 eV": 146.0, "0.2 eV": 146.0, "0.4 eV": 151.0}, "notes_on_the_results": {"cautions": ["Among the checked alloys that were calculated at 100 to 200 µΩ cm, one constant did as well as this method (22%), so a small difference from another such alloy may not be real."]}}, "density_of_states": {"method": "Our sums over the same levels, in r²SCAN without spin, by our plane-wave PAW DFT code, each broadened by exp(−x²/s²) with s = 0.15 eV, and counting both spins.", "known_error": "It wasn't checked against measurements. A measured Sommerfeld coefficient is larger than the bare one, by the electrons' coupling to vibrations and spins.", "at_the_fermi_level_per_ev_and_atom": 0.54}, "run_times": ["r²SCAN ground state and Kubo–Greenwood sums in our DFT code (103 atoms): 240 s on 16 vCPUs (AMD EPYC)."]}